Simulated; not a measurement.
{"formula": "Sc6MgZn5", "space_group": "Immm", "property": "electric field gradients and quadrupole couplings", "method": {"name": "r²SCAN", "program": "dft", "known_error": "In our tests on 74 crystals, 83 quadrupole couplings of various elements lay typically 10% from the measured ones, and within 25% four times in five, though small ones can be far off."}, "notes": ["The gradients are for atoms at rest. Vzz is the tensor's principal value of largest size. A coupling is the size of eQVzz/h, for the isotope's tabulated quadrupole moment Q (Stone, IAEA, INDC(NDS)-0833, 2021). A site's number counts its element's sites in the structure's order."], "caution": "Some of these results are doubtful; see the notes after them.", "values": {"sites": {"Sc1": {"Vzz_1e21_V_per_m2": 0.61, "asymmetry": 0.1, "Vzz_axis": "along a", "isotope": "45Sc", "quadrupole_coupling_size_MHz": 3.26, "highest_NQR_line_MHz": 0.698}, "Sc2": {"Vzz_1e21_V_per_m2": -0.28, "asymmetry": 0.82, "Vzz_axis": "along a", "isotope": "45Sc", "quadrupole_coupling_size_MHz": 1.47, "highest_NQR_line_MHz": 0.293}, "Mg": {"Vzz_1e21_V_per_m2": -0.23, "asymmetry": 0.16, "isotope": "25Mg", "quadrupole_coupling_size_MHz": 1.09, "highest_NQR_line_MHz": 0.324}, "Zn1": {"Vzz_1e21_V_per_m2": -1.59, "asymmetry": 0.22, "isotope": "67Zn", "quadrupole_coupling_size_MHz": 4.68, "highest_NQR_line_MHz": 1.39}, "Zn2": {"Vzz_1e21_V_per_m2": 1.08, "asymmetry": 0.34, "isotope": "67Zn", "quadrupole_coupling_size_MHz": 3.2, "highest_NQR_line_MHz": 0.94}, "Zn3": {"Vzz_1e21_V_per_m2": -0.21, "asymmetry": 0.06, "isotope": "67Zn", "quadrupole_coupling_size_MHz": 0.618, "highest_NQR_line_MHz": 0.185}}}, "structure": {"cell": {"a": 4.761, "b": 6.742, "c": 14.308}, "sites": [["Sc", "4g", 0, 0.263, 0], ["Sc", "8l", 0, 0.244, 0.3283], ["Mg", "2b", 0, 0.5, 0.5], ["Zn", "2c", 0.5, 0.5, 0], ["Zn", "4i", 0, 0, 0.1566], ["Zn", "4j", 0.5, 0, 0.3343]], "relaxed_in": "r²SCAN", "starting_structure": "a calculated one from the Alexandria database"}, "ground_state": {"method": "r²SCAN", "program": "dft", "energy_above_hull_meV_per_atom": 12, "magnetic_order": "none"}, "notes_on_the_results": {"notes": ["At Mg, Zn1, Zn2 and Zn3, a coarser mesh of k-points may change the gradient by up to a quarter, or by 0.04 × 10²¹ V/m² where it is small.", "Where the asymmetry is near 1, Vzz's sign and axis say little."]}, "run_times": {"this_property": ["r²SCAN single point with electric field gradients, 2 runs (12 atoms): 13 s (432 k-points) and 19 s (960 k-points) on 16 vCPUs (AMD EPYC)."]}}